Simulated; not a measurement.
{"material": "amorphous Tm₀.₈Al₀.₂O₁.₀₉N₀.₂₇ on GaN", "family": "amorphous insulators on GaN and silicon carbide", "design": {"channel": "GaN", "host": "Tm", "guest": "Al", "share": 0.2, "nitrogen": 0.2}, "what": "one cell of amorphous Tm₀.₈Al₀.₂O₁.₀₉N₀.₂₇", "formula": "Al9Tm35N12O48", "method": "Quenched from the melt with the learned potential PET-MAD, which also gave the vibrations, and relaxed with its cell in r²SCAN (our DFT code). The gap with vibrations is from one snapshot, so its difference from the gap at rest is noisy. A gap is at Γ. It passes over one filled level for every 20 anions, and up to as many empty ones that are spread over fewer than ten atoms. The optical permittivity is from r²SCAN in VASP.", "check_against_measurements": {"summary": "Barriers for holes were compared with 18 photoemission values from three groups, mostly of simple oxides on GaN. A change of insulator within one group's values was 0.63 eV off, against 1.03 eV for predicting no change, but among the metal oxides alone it was hardly better than predicting no change. Barriers for electrons failed the same check (1.6 eV off, no better than no change), and oxynitrides, the interface's own dipole and the other properties are unchecked.", "properties": {"barrier for holes": {"bar": "missed, with an error in a change of 0.63 eV, where 0.5 was allowed and predicting no change gives 1.03", "least_change_taken_as_resolved": "0.65 eV"}}, "failed": {"barrier for electrons": "an error in a change of 1.63 eV, against a bar of 0.50 and 1.60 for predicting no change"}}, "known_limit": "Against 12 measured cases on GaN and SiC, ten of this method's conduction edges were within about 0.8 eV, as often high as low. MgO's was about 3 eV too low, and that of an oxide of Al and Ti 1.5 eV too high. So a change in the barrier for electrons between insulators was no better than predicting none. Where our DFT code holds a lanthanide's 4f shell in the core, it uses pslibrary's PAW files with an added f projector. That projector was set by agreement with VASP, so a repeat in VASP isn't wholly independent.", "caveats": ["The learned potential treated Tm as Lu. DFT has Tm with its 4f shell in the core, so the edges leave out any 4f levels.", "By our own rule, a cell is partly crystallised if its cations' strongest Bragg peak is over half a perfect crystal's. Glassy ones have 0.15 to 0.4 of it, and some lie between.", "The hybrid's gaps of these glasses can miss those of real films by about 2 eV either way. Silica's is 9.9 eV against a measured 8.9 (Afanas'ev and Stesmans, 2000), and MgO's barriers on GaN are 2.3 eV for holes and 0.1 for electrons, against a measured 1.2 and 2.8 (Supardan and colleagues, 2019)."], "quench_ps": 14.4, "partly_crystallised": false, "density_g_cm3": 8.11, "optical_permittivity_zz": 4.034, "gap_ev": {"r2scan": 3.123, "hse06": 3.9, "dielectric_dependent_pbe0": 4.605, "dielectric_dependent_pbe0_with_vibrations": 4.432}, "cations": {"Al": {"anions_around": 4.0, "median_bond_angstrom": 1.804}, "Tm": {"anions_around": 6.0, "median_bond_angstrom": 2.252}}, "largest_force_left_ev_angstrom": 0.027, "structure_from_learned_potential": {"lattice_angstrom": [[11.291, 0.0, 0.0], [0.0, 11.291, 0.0], [0.0, 0.0, 11.291]], "sites_fractional": [["Al", 0.2505, 0.8184, 0.724], ["Al", 0.9237, 0.8597, 0.2131], ["O", 0.6321, 0.9772, 0.507], ["Tm", 0.9234, 0.6056, 0.0486], ["O", 0.5944, 0.4748, 0.3989], ["O", 0.5914, 0.6278, 0.579], ["N", 0.5419, 0.9139, 0.9665], ["Tm", 0.4404, 0.0164, 0.0845], ["O", 0.5816, 0.0944, 0.7201], ["Tm", 0.687, 0.0243, 0.8897], ["Al", 0.5064, 0.8493, 0.8175], ["O", 0.9316, 0.9369, 0.5057], ["Tm", 0.4399, 0.0174, 0.5854], ["Tm", 0.7443, 0.353, 0.3009], ["Al", 0.6099, 0.265, 0.0977], ["Tm", 0.1827, 0.0183, 0.1894], ["O", 0.9071, 0.7532, 0.3281], ["O", 0.0507, 0.5682, 0.5058], ["O", 0.8452, 0.4192, 0.6029], ["N", 0.0, 0.0047, 0.2008], ["O", 0.831, 0.9593, 0.9756], ["Tm", 0.877, 0.4738, 0.7795], ["Tm", 0.0542, 0.2514, 0.859], ["O", 0.8177, 0.4509, 0.9695], ["Tm", 0.6462, 0.8065, 0.153], ["O", 0.3785, 0.1931, 0.5694], ["N", 0.3828, 0.9183, 0.736], ["Tm", 0.2748, 0.2166, 0.3798], ["Tm", 0.25, 0.5583, 0.5194], ["O", 0.0552, 0.0549, 0.8746], ["O", 0.2034, 0.8473, 0.8773], ["O", 0.3224, 0.437, 0.1457], ["O", 0.4639, 0.2178, 0.3496], ["O", 0.7503, 0.683, 0.053], ["Tm", 0.0145, 0.884, 0.9315], ["O", 0.16, 0.9102, 0.6199], ["Tm", 0.7629, 0.8408, 0.4184], ["Tm", 0.6106, 0.0942, 0.336], ["O", 0.3126, 0.8672, 0.1506], ["O", 0.9468, 0.191, 0.5538], ["N", 0.1433, 0.3677, 0.9835], ["N", 0.0541, 0.5123, 0.1702], ["Tm", 0.9967, 0.0311, 0.6704], ["Tm", 0.7752, 0.2421, 0.6292], ["O", 0.9405, 0.266, 0.319], ["O", 0.27, 0.0751, 0.0199], ["O", 0.4809, 0.199, 0.0441], ["Tm", 0.6383, 0.5411, 0.9921], ["Tm", 0.0249, 0.6172, 0.3287], ["O", 0.08, 0.4084, 0.7355], ["O", 0.6554, 0.8716, 0.7481], ["O", 0.3358, 0.2295, 0.8351], ["Tm", 0.5126, 0.3283, 0.5083], ["Tm", 0.5203, 0.2624, 0.8252], ["O", 0.4707, 0.6988, 0.8446], ["Tm", 0.3026, 0.2716, 0.036], ["Tm", 0.474, 0.5087, 0.2227], ["O", 0.9868, 0.7772, 0.0935], ["N", 0.6231, 0.419, 0.143], ["O", 0.4886, 0.6635, 0.1135], ["Tm", 0.0415, 0.3152, 0.1632], ["O", 0.8061, 0.059, 0.7122], ["N", 0.1963, 0.3636, 0.4759], ["Tm", 0.415, 0.807, 0.3086], ["O", 0.9668, 0.6248, 0.8594], ["O", 0.2271, 0.6129, 0.9865], ["O", 0.6061, 0.3464, 0.6752], ["O", 0.9591, 0.8471, 0.7533], ["O", 0.9265, 0.2303, 0.0358], ["Al", 0.8159, 0.2976, 0.954], ["Tm", 0.0322, 0.7553, 0.5781], ["Tm", 0.7995, 0.7461, 0.7647], ["Tm", 0.7626, 0.5552, 0.5115], ["O", 0.5171, 0.9553, 0.2411], ["N", 0.1741, 0.0486, 0.3872], ["O", 0.6829, 0.2171, 0.9504], ["Tm", 0.0004, 0.3719, 0.4852], ["N", 0.2043, 0.6721, 0.6762], ["O", 0.5151, 0.4354, 0.8909], ["O", 0.7159, 0.5785, 0.7907], ["O", 0.3894, 0.6162, 0.3866], ["O", 0.1452, 0.1586, 0.7084], ["Tm", 0.2509, 0.3057, 0.6577], ["Al", 0.2048, 0.9102, 0.4637], ["Al", 0.1903, 0.4957, 0.0811], ["Tm", 0.2492, 0.0482, 0.8338], ["N", 0.6074, 0.7348, 0.3397], ["O", 0.6847, 0.2429, 0.4581], ["O", 0.869, 0.2859, 0.8077], ["O", 0.2018, 0.2153, 0.1992], ["N", 0.7712, 0.9283, 0.2455], ["O", 0.3625, 0.8983, 0.4613], ["Tm", 0.3535, 0.7446, 0.0005], ["Al", 0.6824, 0.9943, 0.6502], ["N", 0.7017, 0.1874, 0.2022], ["O", 0.3825, 0.4558, 0.6272], ["Al", 0.5395, 0.6251, 0.4356], ["Tm", 0.8398, 0.0759, 0.1274], ["Tm", 0.5208, 0.5439, 0.733], ["Tm", 0.1452, 0.5643, 0.8217], ["O", 0.8668, 0.4933, 0.368], ["Tm", 0.9824, 0.0824, 0.3894], ["O", 0.8355, 0.712, 0.5842], ["O", 0.1495, 0.7681, 0.4166]]}, "structure_after_r2scan": {"lattice_angstrom": [[11.352, 0.079, 0.103], [0.079, 11.224, -0.235], [0.103, -0.235, 11.402]], "sites_fractional": [["Al", 0.2551, 0.817, 0.7201], ["Al", 0.9224, 0.8632, 0.2039], ["O", 0.6374, 0.9714, 0.5107], ["Tm", 0.9197, 0.6116, 0.0515], ["O", 0.5898, 0.4707, 0.4026], ["O", 0.5799, 0.6359, 0.5797], ["N", 0.5389, 0.9196, 0.9639], ["Tm", 0.445, 0.0235, 0.0909], ["O", 0.5813, 0.0973, 0.7206], ["Tm", 0.6847, 0.0284, 0.8913], ["Al", 0.5071, 0.8503, 0.8161], ["O", 0.9352, 0.9275, 0.5038], ["Tm", 0.4436, 0.0108, 0.5805], ["Tm", 0.7389, 0.3559, 0.3053], ["Al", 0.611, 0.2688, 0.0934], ["Tm", 0.1833, 0.0178, 0.1858], ["O", 0.8895, 0.7415, 0.2929], ["O", 0.0512, 0.5619, 0.5125], ["O", 0.8526, 0.4082, 0.6074], ["N", 0.0021, 0.0033, 0.1902], ["O", 0.8289, 0.9639, 0.9737], ["Tm", 0.891, 0.4718, 0.779], ["Tm", 0.0567, 0.253, 0.8646], ["O", 0.814, 0.4602, 0.9616], ["Tm", 0.6532, 0.811, 0.1637], ["O", 0.3777, 0.1871, 0.5694], ["N", 0.3865, 0.9148, 0.7316], ["Tm", 0.2749, 0.2047, 0.3842], ["Tm", 0.249, 0.5519, 0.5162], ["O", 0.0599, 0.0571, 0.8765], ["O", 0.2065, 0.8438, 0.8739], ["O", 0.3203, 0.4431, 0.1486], ["O", 0.4647, 0.2047, 0.3513], ["O", 0.7472, 0.6923, 0.0393], ["Tm", 0.0169, 0.8859, 0.9265], ["O", 0.1612, 0.9077, 0.621], ["Tm", 0.7698, 0.8315, 0.4234], ["Tm", 0.6251, 0.0848, 0.334], ["O", 0.3176, 0.8711, 0.1511], ["O", 0.9452, 0.1838, 0.5498], ["N", 0.1431, 0.3674, 0.9941], ["N", 0.0505, 0.5169, 0.1768], ["Tm", 0.9983, 0.0324, 0.6675], ["Tm", 0.7736, 0.2383, 0.6304], ["O", 0.9338, 0.2618, 0.3153], ["O", 0.2764, 0.0747, 0.019], ["O", 0.4835, 0.2052, 0.0354], ["Tm", 0.6323, 0.5464, 0.9962], ["Tm", 0.0096, 0.6143, 0.3388], ["O", 0.0867, 0.413, 0.7486], ["O", 0.656, 0.8721, 0.7496], ["O", 0.3343, 0.2324, 0.8372], ["Tm", 0.5109, 0.3216, 0.5075], ["Tm", 0.5185, 0.2642, 0.8261], ["O", 0.4764, 0.6996, 0.8467], ["Tm", 0.3027, 0.2723, 0.0408], ["Tm", 0.4711, 0.5113, 0.2252], ["O", 0.9844, 0.7832, 0.0798], ["N", 0.6261, 0.4243, 0.1424], ["O", 0.4881, 0.6658, 0.1167], ["Tm", 0.0431, 0.3171, 0.1674], ["O", 0.8059, 0.0579, 0.7113], ["N", 0.1942, 0.3557, 0.48], ["Tm", 0.4157, 0.8044, 0.3032], ["O", 0.9679, 0.633, 0.8618], ["O", 0.2274, 0.6164, 0.9957], ["O", 0.6049, 0.3488, 0.6721], ["O", 0.9587, 0.8493, 0.7504], ["O", 0.9227, 0.2425, 0.0378], ["Al", 0.8157, 0.305, 0.9512], ["Tm", 0.0347, 0.7504, 0.5863], ["Tm", 0.8018, 0.7476, 0.77], ["Tm", 0.7522, 0.5484, 0.5415], ["O", 0.5229, 0.9482, 0.2392], ["N", 0.1644, 0.0413, 0.3846], ["O", 0.6844, 0.2257, 0.9455], ["Tm", 0.9961, 0.3656, 0.4817], ["N", 0.2078, 0.6689, 0.6753], ["O", 0.5168, 0.4433, 0.8875], ["O", 0.7279, 0.5747, 0.7561], ["O", 0.3912, 0.617, 0.3864], ["O", 0.1453, 0.1585, 0.7095], ["Tm", 0.2483, 0.305, 0.6599], ["Al", 0.1981, 0.9061, 0.4622], ["Al", 0.1881, 0.5001, 0.0865], ["Tm", 0.2529, 0.0494, 0.8334], ["N", 0.6075, 0.7343, 0.3398], ["O", 0.6874, 0.2398, 0.4568], ["O", 0.8749, 0.2838, 0.808], ["O", 0.2043, 0.2149, 0.2034], ["N", 0.7779, 0.9437, 0.2606], ["O", 0.3557, 0.8973, 0.4567], ["Tm", 0.3569, 0.7481, 0.0011], ["Al", 0.6827, 0.9915, 0.6537], ["N", 0.6938, 0.1867, 0.1955], ["O", 0.3832, 0.452, 0.6234], ["Al", 0.5406, 0.6273, 0.4352], ["Tm", 0.8453, 0.0858, 0.1233], ["Tm", 0.5193, 0.5419, 0.7288], ["Tm", 0.15, 0.5762, 0.8277], ["O", 0.8583, 0.4923, 0.3848], ["Tm", 0.9709, 0.0721, 0.3856], ["O", 0.8356, 0.7135, 0.5811], ["O", 0.1391, 0.7624, 0.419]]}, "run_times": ["r²SCAN and HSE06 on the channel's crystal in our DFT code (4 atoms): 11 s on 16 vCPUs (Intel Xeon).", "melt, quench and vibrations of the glass with PET-MAD, 6 runs (104 atoms): 1,090 to 2,278 s each on 4 vCPUs (AMD EPYC, Intel Xeon).", "r²SCAN relaxation of the glass in our DFT code, 6 runs (104 atoms): 208 to 635 s each on 16 vCPUs (Intel Xeon).", "levels of the glass in our DFT code, once with HSE06 and twice with dielectric-dependent PBE0, 6 runs (104 atoms): 321 to 782 s each on 16 vCPUs (Intel Xeon).", "melt and quench of the insulator on the channel with PET-MAD, 10 runs (285 atoms): 879 to 3,126 s each on 16 vCPUs (AMD EPYC, Intel Xeon).", "r²SCAN relaxation of the stack in our DFT code, 10 runs (375 atoms): 431 to 1,145 s each on 16 vCPUs (Intel Xeon)."]}